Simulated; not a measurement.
{"formula": "Y4ZnSi3", "space_group": "Pmm2", "property": "magnetic ground state among collinear orders", "method": {"name": "r²SCAN", "program": "dft", "known_error": "On metals with no moment on V to Ni or in an f shell in our tests, it told rightly whether a magnet has a net moment or is an antiferromagnet in 4 of 7, gave moments to 7 of 18 that have no magnetic order, and made weak magnets' moments several times too large. Its competing phases and elements may have used one too. Put on one zero, their energies agreed within 0.13 meV per atom in nine of ten, but about one magnetic run in fifty ended in another state."}, "notes": ["The moments are spins alone, and a site's is that within a sphere whose radius is about 0.4 of its atom's shortest bond.", "A label such as Y1 counts that element's sites, in the structure's order.", "The polarisation is averaged over about 0.1 eV."], "caution": "Some of these results are doubtful; see the notes after them.", "values": {"magnetic_order": "ferromagnetic", "kind_of_order_is_decided_in_this_method": false, "net_moment_μB_per_formula_unit": 0.93, "magnetisation_T": 0.061, "site_moments_μB": {"Y1": 0.1, "Y2": 0.06, "Y3": 0.06, "Y4": 0.12}, "spin_polarisation_at_fermi_level_percent": 17, "list_of_orders": [{"order": "parallel spins", "energy_meV_per_magnetic_atom": 0}, {"order": "no moments", "energy_meV_per_magnetic_atom": 13.5}]}, "structure": {"cell": {"a": 3.931, "b": 4.244, "c": 10.71}, "sites": [["Y", "1a", 0, 0, 0], ["Y", "1b", 0, 0.5, 0.4941], ["Y", "1c", 0.5, 0, 0.2775], ["Y", "1d", 0.5, 0.5, 0.78], ["Zn", "1a", 0, 0, 0.7061], ["Si", "1b", 0, 0.5, 0.2135], ["Si", "1c", 0.5, 0, 0.5625], ["Si", "1d", 0.5, 0.5, 0.0659]], "relaxed_in": "r²SCAN", "starting_structure": "a calculated one from the Alexandria database"}, "ground_state": {"method": "r²SCAN", "program": "dft", "energy_above_hull_meV_per_atom": 5}, "notes_on_the_results": {"notes": ["By their coarse meshes of k-points, the list's energies can be several meV off.", "The magnetic order is undecided, since a rougher run with opposed spins, which are slight within the atomic spheres, ended near or below parallel spins and wasn't followed up. The values are for the lowest of the other states. DFT often gives a metal weak moments that the real one lacks, so this one's may not be real.", "No state is clearly lower than this one, of those found from seven collinear starts. The list's distances and energies, per magnetic atom, are from rougher runs with fewer k-points, on the structure relaxed from parallel spins. With the two compared states relaxed and with the full k-points, the best other state lies 10.8 meV per magnetic atom higher. One rougher run, whose opposed spins are slight within the atomic spheres, ended 1.3 meV per magnetic atom below parallel spins, and isn't counted among the other states. So parallel spins may lead by less or not at all. The atoms that count as magnetic here are 3/4 of the Y."]}}